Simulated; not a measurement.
{"formula": "YCoBC", "space_group": "P4/nmm", "property": "optical response and colour of a metal", "method": {"name": "r²SCAN", "program": "dft", "known_error": "In our tests on 21 metals, its reflectance near 633 nm missed the measured one by 4 percentage points in the median, but by 19 to 28 in copper, TiN and AuAl₂, and in an earlier test by 38 in VN."}, "notes": ["The spectrum is that of independent particles, without local fields or spin–orbit coupling. The free electrons' damping isn't calculated, but taken as 0.1 eV. The transitions between bands are smeared by 0.1 eV, and their lifetimes, which would smooth peaks and dips, are left out.", "A reflectance is a flat surface's at normal incidence, and the colour is that of its mirror reflection in daylight. They and ε are means over polarisations. The film is free-standing and has that mean ε, and the sunlight is AM1.5G. The sphere is far smaller than the wavelength, and a value for a range is a mean over photon energy. The dip is the lowest clear local minimum from 390 to 750 nm, and its place is only rough.", "These are the figures of the magnetic order that is given, and can change much with that order. The plasma energy and colour can be far off if the moments are false.", "The lowest plasmon is taken as the first energy at which ε₁ rises through zero with an ε₂ under 2, or under 5 if that zero is sharp. The strongest peak of energy loss can lie far higher. Over 8 eV ε₁ often grazes zero, so the plasmon can be many eV wide, and another zero could have counted. Its energy hasn't been tested against measurement.", "The remaining notes are on the crystal's structure and ground state.", "r²SCAN puts the magnetic metals Cr, Fe and Co too low in energy beside many of their compounds, so one that has been made can seem unstable, most of all where that element is among its competing phases.", "r²SCAN can give a metal moments that are too large, or that the real one lacks, and can choose the wrong order."], "values": {"unscreened_plasma_energy_of_free_electrons_eV": 3.4, "least_unscreened_plasma_energy_over_polarisations_eV": 1.58, "polarisation_of_plasmon_and_onset": "across c", "lowest_plasmon_eV": 17.95, "interband_onset_eV": null, "reflectance_percent": {"450 nm": 48, "550 nm": 45, "633 nm": 51, "650 nm": 53}, "permittivity_at_633_nm": {"ε1": -2.4, "ε2": 15}, "dip_in_reflectance": {"wavelength_nm": 560, "reflectance_percent": 44}, "interband_ε2": {"0.5 eV": 33, "0.75 eV": 25, "1 eV": 30, "1.25 eV": 27, "1.5 eV": 21, "2 eV": 14, "3 eV": 9.6, "5 eV": 5.4}, "plasmonic_quality_−ε1/ε2_at_633_nm": 0.16, "colour_CIELAB": {"L*": 74, "a*": 3, "b*": -2, "C*": 4}, "sunlight_absorbed_by_an_opaque_piece_percent": 47, "daylight_through_a_10_nm_film_percent": 32, "width_of_hyperbolic_range_eV": 0.0, "absorption_of_a_small_sphere_in_water_um2_per_um3": {"400 to 700 nm": 19, "700 to 1350 nm": 6.5}, "mean_interband_ε2_from_800_to_2500_nm": 27}, "structure": {"origin_choice": 2, "cell": {"a": 3.532, "c": 7.772}, "sites": [["Y", "2c", 0.25, 0.25, 0.337], ["Co", "2a", 0.75, 0.25, 0], ["B", "2c", 0.25, 0.25, 0.8443], ["C", "2c", 0.25, 0.25, 0.6525]], "relaxed_in": "r²SCAN", "starting_structure": "a calculated one from the Alexandria database"}, "ground_state": {"method": "r²SCAN", "program": "dft", "energy_above_hull_meV_per_atom": 61, "magnetic_order": "antiferromagnetic"}, "notes_on_the_results": {"notes": ["The free electrons' plasma energy is 3.40 eV (4.0 across c and 1.6 along c). The plasmon is given for light polarised across c, where the crystal conducts best. That polarisation's ε₁ first rises through zero at 0.96 eV, but with an ε₂ of 22 that is too damped to count as a plasmon. The lowest zero that is sharp, or has little loss, is the plasmon at 17.95 eV.", "Up to 8 eV, the mean ε₂ of the transitions between bands has a local peak of 30 at 1.0 eV. For light polarised across c, the ε₂ of the transitions between bands is already over 1 at 0.3 eV, the lowest energy that is looked at, so no onset is given. A clear window, in which it stays under 1 just above the plasmon, is looked for only where the plasmon lies under 5 eV.", "At 633 nm, by axis, ε is −0.49 + 12i across c and −6.1 + 22i along c. Depending on the polarisation, it reflects 46% across c and 61% along c, a contrast of 15 points.", "The absorption of a small sphere of it in water has no strong, clear peak between 0.5 and 5 eV, but rises to 60 μm² per μm³ by 5 eV. The sphere's plasmon needs ε₁ near −3.5 and a small ε₂.", "From 2.99 eV to 5.94 eV, ε₁ is negative for one polarisation and positive for another, and that is the widest of several such stretches. But to count as hyperbolic it has to be larger in size than ε₂ in both, and no such range is 0.05 eV wide. Within that stretch it comes nearest at 4.55 eV, where ε is 1.6 + 4.9i across c and −2.1 + 6.3i along c."]}, "run_times": {"this_property": ["r²SCAN single point with independent-particle optics (16 atoms, 484 k-points, 242-point k-mesh for the optics, 175 bands, k·p interpolation between the k-points, spin-polarised): 64 s on 16 vCPUs (AMD EPYC)."]}}